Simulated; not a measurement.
{"formula": "Mg3CdTe4", "space_group": "P-4m2", "property": "Seebeck coefficient against doping and temperature", "of": {"carriers": "electrons"}, "method": {"name": "Boltzmann equation at a constant relaxation time, on r²SCAN's bands with spin–orbit coupling and without rVV10", "program": "The DFT code and BoltzTraP2 26.3.1"}, "notes": ["BoltzTraP2 interpolated the bands from 97 k-points that symmetry leaves distinct, and misses further points near the edges by about 3 meV.", "Each mass is that of one parabolic band with as many electrons and the same conductivity or Seebeck coefficient.", "The values without an axis are for grains of all orientations side by side.", "While one sign of carrier conducts, the coefficient depends on how the relaxation time changes with energy, and not on its length. The second set of values has scattering in proportion to the density of states, which in doped crystals missed measurements by more, nearly always falling short, and sometimes had the wrong sign.", "Doping only moves the Fermi level in the static crystal's bands, which is crude at 10²¹ per cm³. Phonon drag and polarons are left out, and whether the crystal can be so doped or so heated isn't calculated.", "The remaining notes are on the crystal's structure and ground state.", "The gap in r²SCAN+rVV10 is typically 20 to 30% too narrow, by our tests.", "With spin–orbit coupling a gap in r²SCAN+rVV10 is usually too narrow, so it needn't be nearer the real one than the gap without."], "caution": "Some of these results are doubtful; see the notes after them.", "structure": {"cell": {"a": 4.571, "c": 12.894}, "sites": [["Mg", "1a", 0, 0, 0], ["Mg", "2f", 0.5, 0.5, 0.2484], ["Cd", "1d", 0, 0, 0.5], ["Te", "2g", 0, 0.5, 0.1243], ["Te", "2g", 0, 0.5, 0.6285]], "relaxed_in": "r²SCAN+rVV10", "starting_structure": "a calculated one, made by putting other elements into a structure from the Materials Project or the Crystallography Open Database and relaxing it with the learned potential PET-OMat"}, "values": {"net_doping_per_cm3": [1e+18, 1e+19, 1e+20, 1e+21], "seebeck_coefficient_microvolt_per_K": {"300 K": [-280, -112, -29, null], "600 K": [-372, -186, -63, null], "900 K": [-433, -242, -109, null]}, "seebeck_coefficient_with_scattering_by_density_of_states_microvolt_per_K": {"300 K": [-229, -73, -4, null], "600 K": [-315, -133, -9, null], "900 K": [-366, -176, -24, null]}, "seebeck_coefficient_by_axis_microvolt_per_K": {"a": {"300 K": [-281, -112, -31, null], "600 K": [-372, -187, -68, null], "900 K": [-436, -246, -117, null]}, "c": {"300 K": [-279, -111, -26, null], "600 K": [-369, -183, -53, null], "900 K": [-425, -234, -88, null]}}, "conductivity_over_relaxation_time_1e18_per_ohm_m_s": {"300 K": [0.14, 1.3, 9.7, null], "600 K": [0.13, 1.3, 9.3, null], "900 K": [0.12, 1.1, 8.6, null]}, "conductivity_over_relaxation_time_by_axis_1e18_per_ohm_m_s": {"a": {"300 K": [0.15, 1.4, 10, null], "600 K": [0.14, 1.3, 9.9, null], "900 K": [0.12, 1.2, 9.3, null]}, "c": {"300 K": [0.13, 1.2, 8.5, null], "600 K": [0.12, 1.2, 8.0, null], "900 K": [0.11, 1.0, 7.1, null]}}, "fermi_level_above_the_conduction_band_bottom_eV": {"300 K": [-0.01, 0.08, 0.34, null], "600 K": [-0.09, 0.05, 0.32, null], "900 K": [-0.19, 0.0, 0.29, null]}, "conductivity_mass_in_electron_masses": {"300 K": [0.2, 0.21, 0.29, null], "600 K": [0.22, 0.22, 0.3, null], "900 K": [0.24, 0.25, 0.33, null]}, "seebeck_mass_in_electron_masses": {"300 K": [0.19, 0.19, 0.21, null], "600 K": [0.19, 0.2, 0.23, null], "900 K": [0.21, 0.21, 0.29, null]}, "highest_power_factor_over_relaxation_time_1e10_W_per_m_K2_s": {"300 K": 1.7, "600 K": 8.3, "900 K": 24}, "doping_at_that_power_factor_per_cm3": {"300 K": 7e+18, "600 K": 3e+20, "900 K": 4e+20}, "seebeck_coefficient_at_that_power_factor_microvolt_per_K": {"300 K": -133, "600 K": -67, "900 K": -106}, "with_a_coefficient_of_at_least_100_microvolt_per_K": {"highest_power_factor_over_relaxation_time_1e10_W_per_m_K2_s": {"600 K": 4.6}, "doping_at_that_power_factor_per_cm3": {"600 K": 2e+19}, "seebeck_coefficient_at_that_power_factor_microvolt_per_K": {"600 K": -138}}, "gap_of_these_bands_eV": 2.26}, "ground_state": {"method": "r²SCAN+rVV10", "program": "dft", "energy_above_hull_meV_per_atom": 2, "magnetic_order": "none"}, "notes_on_the_results": {"notes": ["The bands have a gap of 2.26 eV, against a gap of 2.51 eV without spin–orbit coupling.", "Within 0.3 eV of their bottom, the conduction bands have minima at Γ (one valley).", "A null Seebeck coefficient at one doping is where the Fermi level would lie over 0.5 eV beyond the gap, which wasn't calculated.", "The highest power factor is sought among the dopings of 10¹⁷ to 10²¹ per cm³ that give the coefficient the carriers' own sign, and leave the Fermi level within 0.5 eV of the gap. At 600 and 900 K it is still rising at one of those limits. At 600 K its coefficient is under 100 μV/K in size, so the carriers' own conduction of heat would leave a poor thermoelectric."], "on_the_method": {"known_error": "In our only tests with gaps over 1 eV in r²SCAN, on three oxides and TiCoSb, whose gaps reach 2.2 eV, it fell short of all 14 measured coefficients, typically by a third."}}, "run_times": {"this_property": ["r²SCAN single point, 2 runs (8 atoms): 7 s (32 k-points) and 13 s (128 k-points) on 4 vCPUs (Intel Xeon).", "r²SCAN single point with band energies, 2 runs (8 atoms, 32 k-points): 9 s (bands at 3 k-points) and 14 s (bands at 42 k-points) on 4 vCPUs (Intel Xeon Platinum 8488C).", "r²SCAN+SOC single point with band energies, 3 runs (8 atoms, 32 k-points): from 14 s (bands at 24 k-points) to 27 s (bands at 67 k-points) on 16 vCPUs (AMD EPYC), summing to 62 s.", "r²SCAN+SOC single point with band energies (8 atoms, 32 k-points, bands at 3 k-points): 19 s on 4 vCPUs (AMD EPYC).", "BoltzTraP2, band interpolation and Boltzmann transport (8 atoms, 18 bands, 97 irreducible k-points): 11 s on 4 vCPUs (AMD EPYC).", "BoltzTraP2, band interpolation and search for valleys (8 atoms, 18 bands, 97 irreducible k-points): 6 s on 4 vCPUs (AMD EPYC).", "Together these used 22 vCPU-minutes."]}}